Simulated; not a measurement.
{"formula": "BaCaBr4", "space_group": "P2/c", "property": "spin–orbit splittings at the band edges", "method": {"name": "r²SCAN with spin–orbit coupling", "program": "dft", "known_error": "In our tests on 11 semiconductors with no atom heavier than tellurium, r²SCAN's split-off energies were typically 5% under the measured ones (in Carrier and Wei, arXiv:cond-mat/0403409), while its gaps are usually too narrow, and its spin splittings have had only one test against measurement (Sakano et al., arXiv:1205.3005)."}, "notes": ["The bands, and so the gap, were made self-consistent with spin–orbit coupling, with no atom moved.", "The crystal has an inversion, which with time reversal keeps every level twofold, so no band's spins are split.", "The remaining notes are on the crystal's structure and ground state.", "The gap of a halide in r²SCAN+rVV10 is typically 25 to 35% too narrow, by our tests."], "structure": {"cell": {"a": 7.335, "b": 7.593, "c": 7.608, "beta": 100.41}, "sites": [["Ba", "2e", 0, 0.2311, 0.25], ["Ca", "2f", 0.5, 0.6703, 0.25], ["Br", "4g", 0.2549, 0.0631, 0.5971], ["Br", "4g", 0.2538, 0.4404, 0.9904]], "relaxed_in": "r²SCAN+rVV10", "starting_structure": "a calculated one from the Alexandria database"}, "values": {"r²SCAN_gap_without_the_coupling_eV": 5.24, "r²SCAN_gap_with_the_coupling_eV": 5.11, "valence_top_at": "Γ", "conduction_bottom_at": "Γ", "valence_spin_splitting_meV": 0, "valence_spin_splitting_coefficient_α_eV_Å": 0, "conduction_spin_splitting_meV": 0, "conduction_spin_splitting_coefficient_α_eV_Å": 0}, "ground_state": {"method": "r²SCAN+rVV10", "program": "dft", "energy_above_hull_meV_per_atom": 27, "magnetic_order": "none"}, "notes_on_the_results": {"notes": ["Without the coupling, neither edge is a threefold level that lies clear of the other bands, so no split-off energy is given."]}, "run_times": {"this_property": ["r²SCAN single point, 2 runs (12 atoms): 11 s (3×3×3 k-mesh) and 24 s (90 k-points) on 4 vCPUs (Intel Xeon).", "r²SCAN single point with band energies (12 atoms, 3×3×3 k-mesh, bands at 81 k-points): 5 s on 16 vCPUs (AMD EPYC).", "r²SCAN single point with band energies (12 atoms, 3×3×3 k-mesh, bands at 19 k-points): 20 s on 4 vCPUs (Intel Xeon).", "r²SCAN+SOC single point with band energies (12 atoms, 3×3×3 k-mesh, with a search for the band edges over many further k-points): 16 s on 16 vCPUs (Intel Xeon).", "Together these used 9.3 vCPU-minutes."]}}